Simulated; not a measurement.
{"formula": "KHf2(AsO4)3", "space_group": "R-3c", "property": "orbital make-up of the electronic states", "method": {"name": "r²SCAN, with Löwdin's projections of the states", "program": "our DFT code", "known_error": "In our tests on 61 crystals, our DFT code and VASP agreed within 0.05 eV on a centre and 1 point on a share nine times in ten, but another choice of orbitals often changes a share by 10 to 60% of itself, and typically moves a centre by 0.1 eV, or by 0.3 for an early metal's d and 0.7 for a metal's p."}, "notes": ["Our DFT code projects the states on free atoms' orbitals, made orthogonal by Löwdin's method, and our own script averages over energy, so counts and shares are approximate.", "A shell's centre is the mean energy of the middle 80% of its filled states, over all its element's atoms, and its marks are the means around their 10% and 90% points. Its count includes its share of the bonds, so a formally empty shell has one too.", "What a shell has below the lowest energy that is counted, as in the 2s bands of N, O and F, is left out, so its count can be short.", "Energies are from the valence-band top, and states are counted down to −12 eV, or −17 for K 3p and As 4s. A shell may have gaps between its marks, so its centre is a mean and needn't be a level. Weight in a distant band can pull a mark far out, and the centre too.", "The shares of the highest filled and the lowest empty state are means over any states that are degenerate with them. Those within 0.3 eV can differ, since a flatter band nearby can outweigh that state.", "These states are calculated without spin–orbit coupling, which would split Hf 5d.", "The remaining notes are on the crystal's structure and ground state.", "The gap in r²SCAN is typically 20 to 30% too narrow, by our tests."], "caution": "Some of these results are doubtful; see the notes after them.", "values": {"filled_shells": {"K 3p": {"electrons_per_atom": 6.0, "centre_eV": -10.95, "lower_mark_eV": -11.0, "upper_mark_eV": -10.9}, "Hf 5d": {"electrons_per_atom": 1.7, "centre_eV": -3.34, "lower_mark_eV": -6.7, "upper_mark_eV": -1.4}, "As 4s": {"electrons_per_atom": 0.5, "centre_eV": -8.33, "lower_mark_eV": -8.9, "upper_mark_eV": -7.8}, "As 4p": {"electrons_per_atom": 1.1, "centre_eV": -4.63, "lower_mark_eV": -5.5, "upper_mark_eV": -2.3}, "O 2p": {"electrons_per_atom": 5.0, "centre_eV": -2.18, "lower_mark_eV": -5.7, "upper_mark_eV": -0.5}}, "shares_within_0.3_eV_of_the_valence_band_top_percent": {"O 2p": 98, "the rest": 1}, "shares_within_0.3_eV_of_the_conduction_band_bottom_percent": {"As 4s": 19, "O 2p": 14, "Hf 5d": 2, "As 4p": 1, "the rest": 65}, "shares_of_the_highest_filled_state_percent": {"O 2p": 99, "the rest": 1}, "shares_of_the_lowest_empty_state_percent": {"As 4s": 18, "O 2p": 11, "the rest": 70}}, "structure": {"cell": {"a": 9.08, "c": 24.404}, "sites": [["K", "6b", 0, 0, 0], ["Hf", "12c", 0, 0, 0.1473], ["As", "18e", 0.2846, 0, 0.25], ["O", "36f", 0.0282, 0.1906, 0.9058], ["O", "36f", 0.0438, 0.2048, 0.1945]], "relaxed_in": "r²SCAN", "starting_structure": "a calculated one from the Materials Cloud three-dimensional crystals database, as copied in the data set Massive Atomic Diversity"}, "ground_state": {"method": "r²SCAN", "program": "our DFT code", "energy_above_hull_meV_per_atom": 0, "magnetic_order": "none"}, "notes_on_the_results": {"notes": ["The highest energy at which K 3p holds most of the states is −10.89 eV, and the next band begins 0.65 eV above that.", "The rest of the states lies in shells that aren't named, such as most elements' outer s, or in no orbital, as between the atoms. At the conduction-band bottom it is so large that the named shells are a poor description. Most metals' empty p shells aren't projected on, so their neighbours' counts and shares take in part of that weight."]}, "run_times": {"this_property": ["Our DFT code, r²SCAN single point with density of states (36 atoms, 4×4×4 k-mesh, 8×8×8 k-mesh for the density of states): 64 s on 16 vCPUs (AMD EPYC)."]}}